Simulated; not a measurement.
{"material": "YCo₂ on 4H-SiC(0001)", "family": "contacts to silicon carbide", "design": {"semiconductor": "4H-SiC", "face": "(0001)", "contact": "YCo2"}, "name": "YCo₂ on 4H-SiC(0001)", "semiconductor": "4H-SiC", "semiconductor_face": "(0001)", "contact": "YCo2", "contact_structure": "relaxed from COD 1540801", "contact_space_group": "Fd-3m", "spin": "collinear, started from parallel moments", "terminating_element": null, "segregated_element": null, "method": "Periodic cells of alternating semiconductor and contact, each with two interfaces and its own orientation of the contact, which takes the strain. The learned potential PET-MAD chose each cell's endings and arrangement. Our DFT code then relaxed all but the semiconductor's middle in r²SCAN (PAW, 480 eV). A barrier joins r²SCAN's Fermi level to the bulk's HSE06 band edges through the electrostatic potential in that middle, with spin–orbit coupling in the valence edge. It is the named face's, and the interface energy is the mean of that face's and the opposite one's. The interface energy is against the bulk semiconductor and the strained contact, whose strain energy is r²SCAN's, at the chemical potentials given, which are in the middle of any range that is left free, and against the pure element for any added atoms. What any stress in that crystal adds to their difference is taken out. The comparison with measurements doesn't test that strain energy. The interface energy with no reservoir has each cell at the potentials that favour it least, of those that the two crystals allow. A relaxation has settled once its forces are under 0.12 eV/Å and the next step promises under 0.03 eV, or once they are under 0.35 eV/Å and two steps have gained under 0.03 eV.", "check_against_measurements": {"summary": "This method failed its comparison with measurements on such contacts. Against 8 published barriers of cleanly laid or reacted contacts on bare 6H-SiC, it was 0.39 eV off (root mean square), and 0.18 eV too high on average. Seven more, on oxygen-covered 3C-SiC, were 0.71 eV too low. Over all 15, the difference between two contacts was 0.51 eV off, which is worse than the 0.41 eV of predicting none, and had the right sign in only 12 of 23 pairs that differ by 0.2 eV or more. Most compounds, and interface energies, are unchecked. The calculated gaps are 0.11 to 0.14 eV under the measured ones in Hara's thesis (Kyoto University). So these values are this method's, and aren't known to be a real contact's.", "properties": {}}, "notes": ["with one cell, the barrier is that of the arrangement found, and another search could give a different one", "on this polar face the barrier is rough, as the potential's slope in the semiconductor's middle is followed in a straight line to the face", "every interface is clean and at 0 K; the search lets the outer 3 to 4 Å of each crystal mix, which for a reactive metal can take up most or all of the contact, as that may be only 11 Å thick", "the search is short and can miss the lowest arrangement, and the barriers have no image lowering or band bending", "the k-mesh is shifted to leave out the zone's centre, so states at a band's very edge aren't sampled; a negative barrier means that the Fermi level lies in the band, and its size is rough", "VASP supplied the band edges' small steps from the k-mesh to the true extrema, and the spin–orbit shift", "the search could add or remove outer atoms, so the element that meets the contact needn't be the one that usually ends this face"], "electron_barrier_eV": 0.89, "hole_barrier_eV": 2.24, "hse06_band_gap_eV": 3.14, "interface_energy_J_per_m2": 0.73, "interface_energy_with_no_reservoir_J_per_m2": 0.85, "values_are": "means over the cells", "cells_without_a_result": 0, "barrier_standard_error_eV": 0.27, "barrier_standard_error_is": "from the 0.27 eV by which such a contact's cells usually scatter", "chemical_potentials_against_the_elements_eV": {"Si": -0.36, "C": -0.36, "Y": -0.17, "Co": -0.09}, "cells": [{"contact_face": "(111)", "contact_strains_percent": [5.0, 5.0], "area_angstrom2": 24.6, "formula": "C25Co14Si26Y7", "electron_barrier_eV": 0.89, "hole_barrier_eV": 2.24, "interface_energy_J_per_m2": 0.73, "rough_electron_barrier_at_the_opposite_face_eV": 2.14, "k_mesh": [6, 6, 1], "largest_force_eV_per_angstrom": 0.171, "relaxation_settled": true, "thickest_mixed_layer_angstrom": 1.3, "contact_atoms": 21, "contact_atoms_over_3.6_angstrom_from_the_semiconductors": 10, "structure_from_the_learned_potential": {"lattice_angstrom": [[0.0, 5.327, 0.0], [-4.614, -2.664, 0.0], [0.207, -2.076, 35.313]], "species": ["Y", "Co", "Co", "Co", "Y", "Si", "Si", "C", "C", "C", "Si", "Si", "Si", "C", "C", "C", "Si", "Si", "Si", "C", "C", "C", "Si", "Si", "Si", "C", "C", "C", "Si", "Si", "Si", "C", "C", "C", "Si", "Si", "Si", "C", "C", "C", "Si", "Si", "Si", "C", "C", "C", "Si", "Si", "Si", "C", "C", "C", "Si", "Si", "Si", "Co", "Co", "Y", "C", "Co", "Y", "Co", "Co", "Co", "Y", "Co", "Y", "Co", "Co", "Co", "Y", "Co"], "cartesian_positions_angstrom": [[-3.084, 1.778, -13.07], [-0.733, 3.033, -11.41], [-3.159, -0.893, -11.41], [-0.735, 0.509, -11.408], [-3.078, 1.772, -10.128], [-1.54, 4.436, -9.861], [-4.615, -0.892, -9.761], [-1.539, 4.437, -7.923], [-4.614, -0.89, -7.88], [-3.076, 1.773, -7.787], [-3.068, 3.531, -7.246], [-4.602, 0.903, -7.247], [-1.559, 0.888, -7.247], [-1.527, 0.879, -5.349], [-3.074, -1.763, -5.348], [-4.626, 0.882, -5.348], [-4.614, -0.889, -4.723], [-1.538, 4.439, -4.72], [-3.076, 1.775, -4.74], [-4.614, -0.888, -2.836], [-1.538, 4.44, -2.836], [-3.076, 1.776, -2.836], [-3.076, 0.0, -2.205], [0.0, 0.0, -2.205], [-1.538, 2.664, -2.205], [-3.076, 0.0, -0.312], [0.0, 0.0, -0.312], [-1.538, 2.664, -0.312], [-4.614, -0.888, 0.312], [-1.538, 4.44, 0.312], [-3.076, 1.776, 0.312], [-4.614, -0.888, 2.199], [-1.538, 4.44, 2.199], [-3.076, 1.776, 2.199], [-1.538, 0.888, 2.83], [-3.076, -1.776, 2.83], [-4.614, 0.888, 2.83], [-1.537, 0.889, 4.733], [-3.076, -1.774, 4.733], [-4.614, 0.889, 4.733], [-4.613, -0.886, 5.349], [-1.539, 4.44, 5.346], [-3.075, 1.776, 5.344], [-3.074, 1.778, 7.244], [-1.538, 4.44, 7.248], [-4.613, -0.884, 7.252], [-4.612, 2.662, 7.863], [-1.544, 2.666, 7.867], [-3.07, 0.006, 7.868], [-4.603, 2.656, 9.743], [-1.545, 2.676, 9.765], [-3.061, 0.012, 9.802], [-4.602, -0.871, 10.308], [-1.526, 4.436, 10.406], [-3.085, 1.779, 10.437], [-0.124, 0.188, 11.858], [-1.503, 2.512, 11.896], [-2.923, -0.242, 13.031], [-0.776, 1.309, 13.12], [-1.275, 2.265, 14.48], [-4.39, 2.336, 14.614], [-2.2, 3.864, 16.015], [-4.217, -0.299, 16.048], [-2.2, 0.869, 16.057], [-4.42, 2.382, 17.628], [-2.886, -0.276, 18.05], [-1.346, 2.385, 18.37], [-3.651, 1.043, 19.94], [-1.317, -0.298, 19.948], [-3.661, -1.65, 19.949], [-1.338, 2.366, 21.47], [-4.414, 2.37, 21.847]]}, "structure_relaxed_in_r2scan": {"lattice_angstrom": [[0.0, 5.327, 0.0], [-4.614, -2.664, 0.0], [0.168, -2.005, 35.51]], "species": ["Y", "Co", "Co", "Co", "Y", "Si", "Si", "C", "C", "C", "Si", "Si", "Si", "C", "C", "C", "Si", "Si", "Si", "C", "C", "C", "Si", "Si", "Si", "C", "C", "C", "Si", "Si", "Si", "C", "C", "C", "Si", "Si", "Si", "C", "C", "C", "Si", "Si", "Si", "C", "C", "C", "Si", "Si", "Si", "C", "C", "C", "Si", "Si", "Si", "Co", "Co", "Y", "C", "Co", "Y", "Co", "Co", "Co", "Y", "Co", "Y", "Co", "Co", "Co", "Y", "Co"], "cartesian_positions_angstrom": [[-3.075, 1.776, -13.028], [-0.755, 3.087, -11.455], [-3.102, -0.885, -11.456], [-0.757, 0.466, -11.451], [-3.076, 1.777, -10.11], [-1.539, 4.437, -9.821], [-4.614, -0.887, -9.786], [-1.538, 4.438, -7.912], [-4.614, -0.887, -7.895], [-3.074, 1.776, -7.796], [-3.074, 3.538, -7.251], [-4.601, 0.898, -7.252], [-1.55, 0.892, -7.251], [-1.533, 0.88, -5.346], [-3.078, -1.764, -5.346], [-4.623, 0.882, -5.347], [-4.618, -0.889, -4.727], [-1.539, 4.437, -4.726], [-3.078, 1.777, -4.739], [-4.614, -0.888, -2.836], [-1.538, 4.44, -2.836], [-3.076, 1.776, -2.836], [-3.076, 0.0, -2.205], [0.0, 0.0, -2.205], [-1.538, 2.664, -2.205], [-3.076, 0.0, -0.312], [0.0, 0.0, -0.312], [-1.538, 2.664, -0.312], [-4.614, -0.888, 0.312], [-1.538, 4.44, 0.312], [-3.076, 1.776, 0.312], [-4.614, -0.888, 2.199], [-1.538, 4.44, 2.199], [-3.076, 1.776, 2.199], [-1.538, 0.888, 2.83], [-3.076, -1.776, 2.83], [-4.614, 0.888, 2.83], [-1.54, 0.881, 4.728], [-3.074, -1.774, 4.73], [-4.607, 0.88, 4.729], [-4.616, -0.894, 5.353], [-1.531, 4.432, 5.348], [-3.073, 1.775, 5.346], [-3.081, 1.776, 7.241], [-1.538, 4.432, 7.244], [-4.609, -0.892, 7.254], [-4.617, 2.653, 7.88], [-1.545, 2.658, 7.875], [-3.066, 0.004, 7.876], [-4.61, 2.651, 9.752], [-1.548, 2.673, 9.758], [-3.065, 0.019, 9.796], [-4.6, -0.874, 10.314], [-1.542, 4.429, 10.425], [-3.09, 1.782, 10.463], [-0.126, 0.176, 11.853], [-1.474, 2.497, 11.879], [-2.945, -0.247, 13.046], [-0.819, 1.281, 13.153], [-1.332, 2.345, 14.504], [-4.43, 2.336, 14.622], [-2.207, 3.841, 16.152], [-4.368, -0.271, 16.192], [-2.148, 1.034, 16.209], [-4.442, 2.446, 17.71], [-2.908, -0.218, 18.212], [-1.374, 2.459, 18.581], [-3.683, 1.124, 20.119], [-1.359, -0.216, 20.115], [-3.688, -1.562, 20.116], [-1.367, 2.435, 21.679], [-4.445, 2.438, 22.097]]}}], "notes_on_the_results": {"notes": ["the search could add or remove atoms at the chemical potentials given, as if from a reservoir, and the interface energy includes what that gained; had the two crystals been their only source, with pure elements left over, the same cells would give 0.85 J/m², or less if those elements reacted in turn", "the learned potential has no spin; in r²SCAN the moments were started parallel, and some may have turned over; no other start was tried, though another order may lie lower, and the real crystal may be antiferromagnetic or nonmagnetic"]}, "run_times": ["structure search with the learned potential PET-MAD (72 atoms): 473 s on 16 vCPUs (AMD EPYC).", "r²SCAN relaxation in our DFT code (72 atoms): 2,815 s on 16 vCPUs (Intel Xeon).", "r²SCAN single point in our DFT code (72 atoms): 1,125 s on 16 vCPUs (Intel Xeon).", "r²SCAN relaxation of the bulk contact, strained and unstrained, in our DFT code (6 atoms): 530 s on 4 vCPUs (Intel Xeon)."]}